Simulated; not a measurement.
{"formula": "Ca2Mn2Zn15", "space_group": "R-3m", "property": "orbital make-up of the electronic states", "method": {"name": "r²SCAN, with Löwdin's projections of the states", "program": "our DFT code", "known_error": "In our tests on 61 crystals, our DFT code and VASP agreed within 0.05 eV on a centre and 1 point on a share nine times in ten, but another choice of orbitals often changes a share by 10 to 60% of itself, and typically moves a centre by 0.1 eV, or by 0.3 for an early metal's d and 0.7 for a metal's p."}, "notes": ["Our DFT code projects the states on free atoms' orbitals, made orthogonal by Löwdin's method, and our own script averages over energy, so counts and shares are approximate.", "A shell's centre is the mean energy of the middle 80% of its filled states, over all its element's atoms, and its marks are the means around their 10% and 90% points. Its count includes its share of the bonds, so a formally empty shell has one too.", "In our tests against measurement (in arXiv:1505.05245 and arXiv:2007.11150), r²SCAN put the d states of Zn and Cd 1.6 to 3.2 eV too high.", "Energies are from the Fermi level, and states are counted down to −12 eV, or −17 for Zn 3d. A shell may have gaps between its marks, so its centre is a mean and needn't be a level. Weight in a distant band can pull a mark far out, and the centre too.", "Densities of states are of both spins, and are converged to about 5%, except beside narrow peaks and in dips. Those at the Fermi level are averaged over about 0.1 eV, so beside a steep edge they take in its tail.", "The empty d shell of Ca is projected on for the shares, and not for the counts.", "The d shell of Ca is wide enough to take in part of the neighbours' states, so its weight at the Fermi level can be too high.", "The remaining notes are on the crystal's structure and ground state.", "r²SCAN can give a metal moments that are too large, or that the real one lacks, and can choose the wrong order."], "caution": "Some of these results are doubtful; see the notes after them.", "values": {"filled_shells": {"Mn 3d": {"electrons_per_atom": 5.7, "centre_eV": -3.44, "lower_mark_eV": -4.7, "upper_mark_eV": -1.4}, "Zn 3d": {"electrons_per_atom": 10.0, "centre_eV": -7.72, "lower_mark_eV": -8.4, "upper_mark_eV": -7.2}}, "states_at_the_fermi_level_per_eV_per_atom": 0.35, "mean_states_per_eV_per_atom_in_ranges_from_the_fermi_level": {"−1.5 to 0 eV": 0.35, "−0.3 to 0 eV": 0.35, "0 to 0.3 eV": 0.31, "0 to 1.5 eV": 0.42}, "shares_at_the_fermi_level_percent": {"Mn 3d": 19, "Ca 3d": 18, "Zn 3d": 2, "the rest": 61}, "states_at_the_fermi_level_per_eV_per_atom_of_its_element": {"Ca 3d": 0.6, "Mn 3d": 0.64, "Zn 3d": 0.008}}, "structure": {"cell": {"a": 8.977, "c": 12.989}, "sites": [["Ca", "6c", 0, 0, 0.3423], ["Mn", "6c", 0, 0, 0.0977], ["Zn", "9d", 0.5, 0, 0.5], ["Zn", "18f", 0.2911, 0, 0], ["Zn", "18h", 0.1654, 0.8346, 0.4853]], "relaxed_in": "r²SCAN", "starting_structure": "a calculated one from the Alexandria database"}, "ground_state": {"method": "r²SCAN", "program": "our DFT code", "energy_above_hull_meV_per_atom": 19, "magnetic_order": "antiferromagnetic"}, "notes_on_the_results": {"notes": ["Within 1.5 eV of the Fermi level the density of states, per eV and atom and averaged over about 0.1 eV, is highest (0.58) at +1.20 eV. Within 1.5 eV of the Fermi level it is lowest (0.30) at +0.20 eV.", "The rest of the states lies in shells that aren't named, such as most elements' outer s, or in no orbital, as between the atoms. At the Fermi level it is so large that the named shells are a poor description. Most metals' empty p shells aren't projected on, so their neighbours' counts and shares take in part of that weight.", "The remaining notes are on the crystal's structure and ground state.", "In its magnetic order, a distortion shifts atoms by up to 0.01 Å, which is averaged out in the structure that is given."]}, "run_times": {"this_property": ["Our DFT code, r²SCAN single point with density of states, 2 runs (38 atoms, 108 k-points, 500-point k-mesh for the density of states, spin-polarised): 2.6 to 6.5 min each on 16 vCPUs.", "Of these, the runs added for the analysis of the shells (methods run: r²SCAN) used 1.7 vCPU-hours.", "Of these, the runs added for the analysis of the Fermi level (methods run: r²SCAN) used 42 vCPU-minutes.", "A calculation may also rest on runs that weren't added for it."]}}